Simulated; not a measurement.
{"formula": "AgAuCr2Se4", "space_group": "P-6m2", "property": "phonon spectrum", "method": {"name": "harmonic phonons by finite displacements in r²SCAN", "program": "Our DFT code for the forces and phonopy 4.13 for the interpolation, with our own scripts for the force constants and sums", "known_error": "In our tests of r²SCAN, 11 of 136 crystals with a measured structure had an imaginary mode, and in 7 crystals whose lowest mode was at 20i to 73i cm⁻¹, VASP's lay within 9 cm⁻¹ of it."}, "notes": ["The force constants are from frozen waves at 4 distinct wavevectors, on a superlattice that is at least 7 Å across.", "The LO–TO splitting is from Born charges and ε∞ found by perturbation theory in our DFT code with PBEsol+U, on the crystal as relaxed in PBEsol+U, with a U of 2.8 eV on Cr, so the longitudinal modes and the highest frequency are less sure than the rest.", "The zone's boundary is listed only where a wave doubles the cell.", "The dispersion's lines are in the reciprocal axes of the conventional cell, and run from Γ up to the wave that doubles the primitive cell. A point with * is interpolated, which is least sure for the lowest branches, and can make a real mode imaginary. At ζ = 0 the longitudinal modes have their shift for that direction. On a superlattice under 10 Å across, a low mode with * can be off by half or more, as one was in our test of HfVGe.", "A negative frequency is an imaginary one.", "The values leave out spin–orbit coupling.", "The remaining notes are on the crystal's structure and ground state.", "With spin–orbit coupling a gap in r²SCAN is usually too narrow, so it needn't be nearer the real one than the gap without.", "r²SCAN can choose the wrong magnetic order, or give one to a crystal that really has none."], "caution": "Some of these results are doubtful; see the notes after them.", "structure": {"cell": {"a": 3.72, "c": 15.119}, "sites": [["Ag", "1a", 0, 0, 0], ["Au", "1d", "1/3", "2/3", 0.5], ["Cr", "2i", "2/3", "1/3", 0.2526], ["Se", "2g", 0, 0, 0.1638], ["Se", "2h", "1/3", "2/3", 0.3403]], "relaxed_in": "r²SCAN", "starting_structure": "a calculated one from the Open Quantum Materials Database"}, "values": {"has_imaginary_modes": true, "most_imaginary_frequency_cm-1": -23, "most_imaginary_at": "M", "highest_frequency_cm-1": 307, "optical_frequencies_at_gamma_cm-1": [16, 16, 44, 44, 60, 60, 112, 142, 149, 149, 155, 155, 205, 244, 268, 273, 273, 275, 275, 302, 307], "frequencies_at_zone_boundary_cm-1": {"M": [-23, 19, 36, 40, 81, 99, 101, 106, 137, 139, 150, 157, 176, 180, 199, 227, 234, 243, 244, 251, 257, 260, 294, 299], "L": [-23, 16, 36, 40, 84, 98, 102, 104, 136, 140, 152, 155, 176, 180, 200, 221, 240, 242, 248, 248, 258, 259, 296, 298], "A": [6, 6, 14, 14, 47, 47, 58, 58, 58, 73, 151, 151, 153, 153, 168, 190, 254, 261, 274, 274, 275, 275, 306, 306]}, "dispersion_cm-1": {"(ζ, 0, 0)": {"ζ = 0": [0, 0, 0, 16, 16, 44, 44, 60, 61, 112, 142, 149, 149, 155, 155, 205, 244, 267, 273, 273, 275, 283, 302, 307], "ζ = 1/8*": [21, 25, 31, 40, 42, 44, 60, 64, 79, 112, 135, 149, 150, 155, 169, 207, 240, 264, 271, 273, 278, 284, 297, 302], "ζ = 1/4*": [24, 35, 36, 42, 47, 71, 81, 93, 123, 128, 134, 149, 150, 156, 187, 215, 232, 256, 266, 268, 276, 278, 293, 294], "ζ = 3/8*": [-15, 25, 36, 40, 71, 93, 97, 99, 136, 143, 150, 157, 162, 163, 199, 225, 227, 247, 257, 260, 262, 263, 294, 298], "ζ = 1/2": [-23, 19, 36, 40, 81, 99, 101, 106, 137, 139, 150, 157, 176, 180, 199, 227, 234, 243, 244, 251, 257, 260, 294, 299]}, "(ζ, ζ, 0)": {"ζ = 0": [0, 0, 0, 16, 16, 44, 44, 60, 61, 112, 142, 149, 149, 155, 155, 205, 244, 267, 273, 273, 275, 283, 302, 307], "ζ = 1/6*": [20, 32, 36, 41, 54, 87, 93, 94, 130, 133, 133, 147, 153, 161, 190, 218, 228, 253, 262, 262, 281, 283, 287, 289], "ζ = 1/4*": [-9, 24, 30, 36, 79, 96, 125, 129, 133, 133, 150, 154, 168, 173, 199, 220, 231, 243, 248, 250, 275, 275, 283, 287], "ζ = 1/3*": [12, 16, 28, 29, 86, 100, 123, 133, 150, 151, 154, 157, 168, 175, 198, 219, 238, 240, 241, 242, 274, 277, 277, 280], "ζ = 1/2": [-23, 19, 36, 40, 81, 99, 101, 106, 137, 139, 150, 157, 176, 180, 199, 227, 234, 243, 244, 251, 257, 260, 294, 299]}, "(0, 0, ζ)": {"ζ = 0": [0, 0, 0, 16, 16, 44, 44, 60, 60, 112, 142, 149, 149, 155, 155, 205, 244, 268, 273, 273, 275, 275, 302, 307], "ζ = 1/8*": [2, 2, 16, 16, 17, 45, 45, 60, 60, 106, 147, 149, 149, 155, 155, 204, 245, 267, 273, 273, 275, 275, 303, 307], "ζ = 1/4*": [4, 4, 15, 15, 33, 46, 46, 59, 59, 95, 150, 150, 154, 154, 156, 199, 248, 265, 274, 274, 275, 275, 304, 307], "ζ = 3/8*": [5, 5, 14, 14, 47, 47, 48, 58, 58, 82, 150, 150, 153, 153, 164, 193, 252, 263, 274, 274, 275, 275, 305, 307], "ζ = 1/2": [6, 6, 14, 14, 47, 47, 58, 58, 58, 73, 151, 151, 153, 153, 168, 190, 254, 261, 274, 274, 275, 275, 306, 306]}}, "density_of_states": {"bin_width_cm-1": 20, "percent_of_modes": [2, 12, 3, 4, 7, 4, 8, 12, 6, 4, 3, 5, 9, 10, 10, 0], "percent_imaginary": 2.2}, "mean_frequency_cm-1": null, "zero_point_energy_meV_per_atom": null, "vibrational_entropy_J_per_K_mol_atoms": null, "isochoric_heat_capacity_J_per_K_mol_atoms": null}, "ground_state": {"method": "r²SCAN", "program": "our DFT code", "energy_above_hull_meV_per_atom": 10, "magnetic_order": "antiferromagnetic"}, "notes_on_the_results": {"notes": ["There are imaginary modes at 2 of the 4 wavevectors that were calculated. The lowest calculated mode is 23i cm⁻¹ at M. It has 92% of its kinetic energy on Ag, and moves the atoms mostly perpendicular to c. Ag moves furthest. So the crystal would probably distort at 0 K, unless zero-point motion prevents it. Heat can make such a structure stable, which harmonic phonons can't show.", "The optical frequencies at Γ are without the shift of the longitudinal modes, which takes none above the highest.", "The sums over the modes don't count as values, since they need every mode to be real. With every imaginary mode, which is 2.2% of all, taken as a real one of the same size, the sums over the zone give a mean frequency of 162 cm⁻¹, a zero-point energy of 30.1 meV per atom, and at 298 K an entropy of 38.2 and a heat capacity of 23.4 J/(K·mol of atoms).", "The forces are those of its calculated antiferromagnetic order at 0 K.", "The remaining notes are on the crystal's structure and ground state.", "Without a U, the gap in r²SCAN of a compound with moments on an open d shell can be several times too narrow."]}, "run_times": {"this_property": ["Our DFT code, r²SCAN single point, 31 runs (spin-polarised): from 24 s (8 atoms, 576 k-points) to 3.4 min (16 atoms, 288 k-points) on 16 vCPUs (AMD EPYC), summing to 55 min.", "Our DFT code, PBEsol+U single point, 10 runs (8 atoms, spin-polarised): from 8 s (50 k-points, light settings) to 29 s (400 k-points) on 4 vCPUs (AMD EPYC), summing to 2.8 min.", "Our DFT code, PBEsol+U search for the lowest filling of the orbitals, 2 runs (8 atoms, 16 k-points, spin-polarised, light settings): 5 to 6 s each on 4 vCPUs (AMD EPYC).", "Our DFT code, PBEsol+U relaxation (8 atoms, 128 k-points, spin-polarised, 5 steps): 26 s on 4 vCPUs (AMD EPYC).", "Our DFT code, PBEsol+U single point with band energies (8 atoms, 300 k-points, bands at 96 k-points, spin-polarised): 17 s on 16 vCPUs (AMD EPYC).", "Our DFT code, PBEsol+U single point with band energies, 2 runs (8 atoms, 300 k-points, spin-polarised): 35 s (bands at 60 k-points) and 38 s (bands at 63 k-points) on 4 vCPUs (AMD EPYC).", "Our DFT code, PBEsol+U DFPT permittivity and Born charges with their ground state (8 atoms, 243 k-points, further k-points of its own for the field's response, spin-polarised): 81 s on 16 vCPUs (AMD EPYC).", "phonopy, phonon spectrum and thermal properties from given force constants (8 atoms): 2 s on 4 vCPUs (Intel Xeon).", "phonopy, phonon density of states from given force constants (8 atoms): 1 s on 4 vCPUs (Intel Xeon).", "phonopy, phonon dispersion from given force constants (8 atoms): 1 s on 4 vCPUs (Intel Xeon).", "Together these used 15 vCPU-hours."]}}